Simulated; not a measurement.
{"formula": "Ni4PtCu15", "space_group": "P4/mmm", "property": "plasma frequency and Fermi velocity", "method": {"name": "r²SCAN", "program": "The DFT code and BoltzTraP2 26.3.1", "known_error": "In our tests on 28 metals, its plasma frequencies missed the measured ones by 13% in the median and were mostly too high, most of all in the magnets Fe and FeSn, at 1.7 and 2.6 times the measured."}, "notes": ["BoltzTraP2 interpolated the bands from 588 irreducible k-points. The sums over the Fermi surface are at 300 K, without spin–orbit coupling. The plasma frequency is Drude's, unscreened. All electrons are taken to have one mean free path λ, which isn't calculated. Correlations that make electrons heavier are left out."], "values": {"plasma_frequency_eV": 5.54, "rms_fermi_velocity_1e5_m_per_s": 5.4, "resistivity_times_mean_free_path_1e-16_ohm_m2": 9.39, "lowest_plasma_frequency_eV": 5.43, "highest_plasma_frequency_eV": 5.6, "resistivity_times_mean_free_path_along_best_axis_1e-16_ohm_m2": 9.21, "resistivity_times_mean_free_path_along_worst_axis_1e-16_ohm_m2": 9.76}, "structure": {"cell": {"a": 3.586, "c": 17.759}, "sites": [["Ni", "2g", 0, 0, 0.2057], ["Ni", "2g", 0, 0, 0.4019], ["Pt", "1a", 0, 0, 0], ["Cu", "1c", 0.5, 0.5, 0], ["Cu", "2e", 0, 0.5, 0.5], ["Cu", "2h", 0.5, 0.5, 0.2059], ["Cu", "2h", 0.5, 0.5, 0.402], ["Cu", "4i", 0, 0.5, 0.1075], ["Cu", "4i", 0, 0.5, 0.3039]], "relaxed_in": "r²SCAN", "starting_structure": "a calculated one from the Alexandria database"}, "ground_state": {"method": "r²SCAN", "program": "dft", "energy_above_hull_meV_per_atom": 33, "magnetic_order": "none"}, "notes_on_the_results": {"notes": ["The plasma frequency is 5.60 eV in the ab plane and 5.43 along c, with a root mean square of 5.54. On their own k-mesh, these sums have 0.46 states per eV and atom at the Fermi level.", "The resistivity times λ is 9.21 × 10⁻¹⁶ Ω m² in the ab plane and 9.76 along c, with a harmonic mean of 9.39."]}, "run_times": {"this_property": ["r²SCAN single point with band energies, 8 runs (20 atoms, 256 k-points): from 11 s (bands at 108 k-points) to 1.7 min (bands at 320 k-points) on 16 vCPUs, summing to 6.3 min.", "BoltzTraP2, band interpolation and Boltzmann transport, 4 runs (20 atoms, 17 bands): from 10 s (45 irreducible k-points) to 17 s (255 irreducible k-points) on 4 vCPUs (AMD EPYC), summing to 52 s.", "Together these used 1.7 vCPU-hours."]}}